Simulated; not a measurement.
{"formula": "CsRb2Ga3F12", "space_group": "R-3m", "property": "refractive index and optical absorption", "method": {"name": "r²SCAN by independent particles, moved to HSE06's gap, without excitons, local fields, phonons or spin–orbit coupling", "program": "dft", "known_error": "In our tests on 54 crystals with direct gaps over 1.2 eV, it missed the refractive index measured below the gap by 3% on average, while Abbe numbers were about a quarter too high, and absorption near the edge was often only half the measured."}, "notes": ["The onsets rest on HSE06's gap, which is too narrow in such halides, and leave out excitons, which lower a real edge and so take back part of that error. In our tests on five, that gap lay from 1.5 eV under the measured edge of absorption to 0.3 above it.", "The remaining notes are on the crystal's structure and ground state.", "The gap of a halide in r²SCAN is typically 25 to 35% too narrow, by our tests."], "values": {"refractive_index_at_long_wavelengths": 1.44, "electronic_permittivity": 2.08, "refractive_index_at_589_nm": 1.45, "refractive_index_at_589_nm_by_polarisation": {"across c": 1.44, "along c": 1.46}, "birefringence_at_long_wavelengths": 0.014, "birefringence_at_589_nm": 0.015, "abbe_number": 96, "onset_of_direct_absorption_at_1_per_μm_eV": 7.67, "onset_above_band_gap_eV": 0.08, "onset_of_direct_absorption_at_10_per_μm_eV": 8.82, "direct_absorption_at_589_nm_per_μm": 0, "efficiency_of_an_ideal_solar_cell_0.5_μm_thick_by_direct_absorption_percent": 0.0}, "structure": {"cell": {"a": 7.355, "c": 18.734}, "sites": [["Cs", "3a", 0, 0, 0], ["Rb", "6c", 0, 0, 0.3788], ["Ga", "9d", 0.5, 0, 0.5], ["F", "18h", 0.1275, 0.8725, 0.1479], ["F", "18h", 0.134, 0.866, 0.739]], "relaxed_in": "r²SCAN", "starting_structure": "a calculated one from the Alexandria database"}, "ground_state": {"method": "r²SCAN", "program": "dft", "energy_above_hull_meV_per_atom": 31, "magnetic_order": "none"}, "notes_on_the_results": {"notes": ["Every transition is moved up by 1.35 eV, which makes the least direct gap 7.63 eV, as in HSE06. The band gap in HSE06 is 7.60 eV, and without phonons nothing is absorbed between the two.", "The transition across r²SCAN's least direct gap, at Γ, is allowed: its Kane energy 2|p|²/m is 1.62 eV, as a mean over polarisations (2.4 across c and 0.00 along c). That is summed over the 2 transitions within about 0.03 eV of the lowest.", "Some polarisation reaches 1 per μm at 7.65 eV, and at 8.25 eV all of them do, a spread of 0.60 eV. By axis, it is first reached at 7.65 eV across c and 8.25 eV along c.", "Up to 15 eV, the mean ε₂, smoothed by 0.1 eV, has peaks of 0.93 at 11.2 eV and 1.9 at 14.7 eV."]}, "run_times": {"this_property": ["HSE06 single point with band energies (18 atoms, 16 k-points, bands at 3 k-points): 36 s on 16 vCPUs (Intel Xeon).", "r²SCAN single point with independent-particle optics (18 atoms, 4×4×4 k-mesh, 140 bands, k·p interpolation between the k-points): 82 s on 4 vCPUs (Intel Xeon).", "r²SCAN single point with independent-particle optics (18 atoms, 4×4×4 k-mesh, 1 k-point for the optics, 41 empty bands): 29 s on 4 vCPUs (Intel Xeon).", "Together these used 17 vCPU-minutes."]}}